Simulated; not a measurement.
{"formula": "C4H16Cl6N2Ti", "space_group": "Pnnm", "property": "spin–orbit splittings at the band edges", "method": {"name": "r²SCAN with spin–orbit coupling", "program": "dft", "known_error": "In our tests on 11 semiconductors with no atom heavier than tellurium, r²SCAN's split-off energies were typically 5% under the measured ones (in Carrier and Wei, arXiv:cond-mat/0403409), while its gaps are usually too narrow, and its spin splittings have had only one test against measurement (Sakano et al., arXiv:1205.3005)."}, "notes": ["The bands, and so the gap, were made self-consistent with spin–orbit coupling, with no atom moved.", "The crystal has an inversion, which with time reversal keeps every level twofold, so no band's spins are split.", "The remaining notes are on the crystal's structure and ground state.", "In a crystal of molecules, the gap in r²SCAN+rVV10 was typically 35 to 45% narrower than by G₀W₀ in our tests."], "values": {"r²SCAN_gap_without_the_coupling_eV": 2.55, "r²SCAN_gap_with_the_coupling_eV": 2.54, "valence_top_at": "Γ", "conduction_bottom_at": "Γ", "valence_spin_splitting_meV": 0, "valence_spin_splitting_coefficient_α_eV_Å": 0, "conduction_spin_splitting_meV": 0, "conduction_spin_splitting_coefficient_α_eV_Å": 0}, "structure": {"cell": {"a": 7.136, "b": 14.124, "c": 6.953}, "sites": [["N", "4g", 0.3215, 0.3654, 0], ["H", "4g", 0.0555, 0.4291, 0], ["H", "4g", 0.4339, 0.7168, 0], ["H", "8h", 0.0715, 0.32, 0.1283], ["H", "8h", 0.1284, 0.7333, 0.3725], ["H", "8h", 0.136, 0.9039, 0.3824], ["Ti", "2a", 0, 0, 0], ["C", "4g", 0.1144, 0.3583, 0], ["C", "4g", 0.4157, 0.272, 0], ["Cl", "4g", 0.1734, 0.8584, 0], ["Cl", "8h", 0.1973, 0.0618, 0.2397]], "relaxed_in": "r²SCAN+rVV10", "starting_structure": "a measured one from the Crystallography Open Database"}, "ground_state": {"method": "r²SCAN+rVV10", "program": "dft", "energy_above_hull_meV_per_atom": 60, "magnetic_order": "none"}, "notes_on_the_results": {"notes": ["Without the coupling, neither edge is a threefold level that lies clear of the other bands, so no split-off energy is given."]}, "run_times": {"this_property": ["r²SCAN single point (58 atoms, 18 k-points): 33 s on 4 vCPUs (Intel Xeon).", "r²SCAN single point (58 atoms, 64 k-points): 11 s on 16 vCPUs (AMD EPYC).", "r²SCAN single point with band energies, 2 runs (58 atoms, 18 k-points): 11 s (bands at 4 k-points) and 17 s (bands at 36 k-points) on 16 vCPUs (Intel Xeon).", "r²SCAN+SOC single point with band energies (58 atoms, 18 k-points, with a search for the band edges over many further k-points): 21 s on 16 vCPUs (AMD EPYC).", "Together these used 18 vCPU-minutes."]}}